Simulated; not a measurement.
{"formula": "Ag3ZnGa12", "space_group": "P4/mmm", "property": "plasma frequency and Fermi velocity", "method": {"name": "r²SCAN", "program": "The DFT code and BoltzTraP2 26.3.1", "known_error": "In our tests on 28 metals, its plasma frequencies missed the measured ones by 13% in the median and were mostly too high, most of all in the magnets Fe and FeSn, at 1.7 and 2.6 times the measured."}, "notes": ["BoltzTraP2 interpolated the bands from 8976 irreducible k-points. The sums over the Fermi surface are at 300 K, without spin–orbit coupling. The plasma frequency is Drude's, unscreened. All electrons are taken to have one mean free path λ, which isn't calculated. Correlations that make electrons heavier are left out."], "structure": {"cell": {"a": 4.126, "c": 16.389}, "sites": [["Ag", "1a", 0, 0, 0], ["Ag", "2g", 0, 0, 0.2546], ["Zn", "1b", 0, 0, 0.5], ["Ga", "1c", 0.5, 0.5, 0], ["Ga", "1d", 0.5, 0.5, 0.5], ["Ga", "2h", 0.5, 0.5, 0.2499], ["Ga", "4i", 0, 0.5, 0.1265], ["Ga", "4i", 0, 0.5, 0.3775]], "relaxed_in": "r²SCAN", "starting_structure": "a calculated one from the Alexandria database"}, "values": {"plasma_frequency_eV": 9.16, "rms_fermi_velocity_1e5_m_per_s": 12.4, "resistivity_times_mean_free_path_1e-16_ohm_m2": 7.61, "lowest_plasma_frequency_eV": 8.7, "highest_plasma_frequency_eV": 9.38, "resistivity_times_mean_free_path_along_best_axis_1e-16_ohm_m2": 7.23, "resistivity_times_mean_free_path_along_worst_axis_1e-16_ohm_m2": 8.51}, "ground_state": {"method": "r²SCAN", "program": "dft", "energy_above_hull_meV_per_atom": 149, "magnetic_order": "none"}, "notes_on_the_results": {"notes": ["The plasma frequency is 9.38 eV in the ab plane and 8.70 along c, with a root mean square of 9.16. On their own k-mesh, these sums have 0.36 states per eV and atom at the Fermi level.", "The resistivity times λ is 7.23 × 10⁻¹⁶ Ω m² in the ab plane and 8.51 along c, with a harmonic mean of 7.61."]}, "run_times": {"this_property": ["r²SCAN single point with band energies, 25 runs (16 atoms, 196 k-points): from 13 s (bands at 40 k-points) to 84 s (bands at 997 k-points) on 16 vCPUs, summing to 21 min.", "BoltzTraP2, band interpolation and Boltzmann transport, 5 runs (16 atoms, 11 bands): from 16 s (40 irreducible k-points) to 34 s (1,224 irreducible k-points) on 4 vCPUs (AMD EPYC), summing to 2.1 min.", "BoltzTraP2, band interpolation and Boltzmann transport, 2 runs (16 atoms, 11 bands): 64 s (3,312 irreducible k-points) and 6.8 min (8,976 irreducible k-points) on 32 vCPUs (AMD EPYC).", "Together these used 9.9 vCPU-hours."]}}